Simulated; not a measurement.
{"formula": "CaMg2", "space_group": "P6_3/mmc", "property": "relaxed structure and ground state", "method": {"name": "optB86b-vdW", "program": "VASP 6.6.1", "in_general": "The crystal is relaxed with density functional theory in VASP, a plane-wave PAW code, using optB86b-vdW, a nonlocal van der Waals functional, with spin. DFT starts from a learned potential's guess (PET-MAD or PET-OMat) where that lies near the starting structure, and from the starting structure too where the guess goes far. A few collinear magnetic orders are tried wherever a moment survives, and the relaxation keeps the starting symmetry unless such an order lowers it. All this is at 0 K, for perfectly ordered crystals, without zero-point energy, spin–orbit coupling or a Hubbard U. VASP gives the energies, forces and stresses, and our own optimiser moves the atoms and the cell, with the stress corrected for the finite cutoff."}, "values": {"volume_Å3_per_atom": 27.73, "density_g_per_cm3": 1.77, "formation_energy_eV_per_atom": -0.137, "band_gap_eV": 0.0, "magnetic_order": "none"}, "structure": {"cell": {"a": 6.209, "c": 9.97}, "sites": [["Ca", "4f", "1/3", "2/3", 0.062], ["Mg", "2a", 0, 0, 0], ["Mg", "6h", 0.831, 0.662, 0.25]], "relaxed_in": "optB86b-vdW", "starting_structure": "a measured one from the Crystallography Open Database", "before_relaxation": {"space_group": "P6_3/mmc", "cell": {"a": 6.261, "c": 10.157}, "sites": [["Ca", "4f", "1/3", "2/3", 0.0619], ["Mg", "2a", 0, 0, 0], ["Mg", "6h", 0.8313, 0.6626, 0.25]]}}, "measured": ["Measured at an unlisted temperature: a = 6.261 Å and c = 10.157 Å (Amerioun et al., Inorganic Chemistry, 2003; COD 4313238). The relaxed volume is 3.5% smaller. In the measured cell, the relaxed fractional coordinates put every atom within 0.01 Å of its measured place."], "notes_on_the_results": {"notes": ["Relaxed CaMg₂: space group P6_3/mmc, 12 atoms in the primitive cell, 27.73 Å³ per atom, 1.77 g/cm³", "Neighbours: Ca has 12 Mg (3 at 3.58, 6 at 3.63 and 3 at 3.64 Å) and 4 Ca (1 at 3.75 and 3 at 3.79 Å). Mg1 has 6 Mg at 3.08 Å and 6 Ca at 3.64 Å [icosahedron]. Mg2 has 6 Mg (2 at 3.06, 2 at 3.08 and 2 at 3.15 Å) and 6 Ca (2 at 3.58 and 4 at 3.63 Å) [icosahedron].", "Formation energy: −0.137 eV per atom, from fcc Ca (space group Fm-3m) and hcp Mg (space group P6_3/mmc).", "Magnetism: no moments survive from a start with parallel spins.", "Band gap (optB86b-vdW): none, so it is a metal. The density of states at the Fermi level, averaged over about 0.1 eV, is 0.59 per eV per atom."]}, "run_times": {"this_calculation": ["VASP, optB86b-vdW single point, 2 runs (12 atoms): 60 s (18 k-points, spin-polarised, light settings) and 3.5 min (196 k-points) on 16 vCPUs.", "The learned potential PET-OMat, finite-difference Hessian to precondition DFT's relaxation, 2 runs (12 atoms): 10 to 14 s each on 4 vCPUs (AMD EPYC).", "VASP, optB86b-vdW relaxation, 2 runs (12 atoms, 4 steps): 2.9 min (75 k-points) and 3.1 min (196 k-points) on 16 vCPUs.", "VASP, optB86b-vdW single point with band energies (12 atoms, 196 k-points, bands at 60 k-points): 3.6 min on 16 vCPUs (Intel Xeon).", "Together these used 3.8 vCPU-hours."]}}